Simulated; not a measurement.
{"formula": "MgRh2SnO6", "space_group": "R3", "property": "electric field gradients and quadrupole couplings", "method": {"name": "r²SCAN", "program": "our DFT code", "known_error": "In our tests on 74 crystals, 83 quadrupole couplings of various elements lay typically 10% from the measured ones, and within 25% four times in five, though small ones can be far off."}, "notes": ["The gradients are for atoms at rest. Vzz is the tensor's principal value of largest size. A coupling is the size of eQVzz/h, for the isotope's tabulated quadrupole moment Q (Stone, IAEA, INDC(NDS)-0833, 2021). A site's number counts its element's sites in the structure's order.", "Spin–orbit coupling is left out, which can move the gradients at and beside Sn. In our tests it moved some heavy elements' by next to nothing, and Bi's in Bi₂Se₃ by over half.", "The remaining notes are on the crystal's structure and ground state.", "In our tests on compounds of Rh, Ir, Pd, Pt or Au with oxygen or a halogen, the gap in r²SCAN was typically 30 to 50% narrower than HSE06's, which may itself be too wide."], "structure": {"cell": {"a": 5.208, "c": 13.91}, "sites": [["Mg", "3a", 0, 0, 0], ["Rh", "3a", 0, 0, 0.2031], ["Rh", "3a", 0, 0, 0.7028], ["Sn", "3a", 0, 0, 0.5009], ["O", "9b", 0.0363, 0.6701, 0.2721], ["O", "9b", 0.0356, 0.3656, 0.7731]], "relaxed_in": "r²SCAN", "starting_structure": "a calculated one from the Alexandria database"}, "values": {"sites": {"Mg": {"Vzz_1e21_V_per_m2": 0.66, "asymmetry": 0.0, "Vzz_axis": "along c", "isotope": "25Mg", "quadrupole_coupling_size_MHz": 3.16, "highest_NQR_line_MHz": 0.948}, "Rh1": {"Vzz_1e21_V_per_m2": -1.5, "asymmetry": 0.0}, "Rh2": {"Vzz_1e21_V_per_m2": -0.39, "asymmetry": 0.0}, "Sn": {"Vzz_1e21_V_per_m2": 5.22, "asymmetry": 0.0}, "O1": {"Vzz_1e21_V_per_m2": 7.93, "asymmetry": 0.27, "isotope": "17O", "quadrupole_coupling_size_MHz": 4.91, "highest_NQR_line_MHz": 1.45}, "O2": {"Vzz_1e21_V_per_m2": -9.53, "asymmetry": 0.42, "isotope": "17O", "quadrupole_coupling_size_MHz": 5.9, "highest_NQR_line_MHz": 1.71}}}, "ground_state": {"method": "r²SCAN", "program": "our DFT code", "energy_above_hull_meV_per_atom": 19, "magnetic_order": "none"}, "repeats": [{"of": "a calculation of field gradients", "report": ["Electric field gradients at Mg, by VASP in r²SCAN, for the crystal at rest. Vzz is the tensor's principal value of largest size, in 10²¹ V/m², and η its asymmetry. C_Q is the size of eQVzz/h, for ²⁵Mg, which has spin 5/2 and Q = +199 mb. Every atom is held where it was in our DFT code's calculation of the field gradients.", "Mg: Vzz = +0.73 along c and η = 0, so ²⁵Mg has C_Q = 3.50 MHz and its highest NQR line at 1.05 MHz.", "Vzz at other sites: Rh1 −1.19, Rh2 −0.31, Sn +4.68, O1 +8.09, O2 −9.75.", "Spin–orbit coupling is left out, which can move the gradients at and beside Sn.", "In our tests in r²SCAN, gradients of under 10²¹ V/m² differed between the two codes by 0.09 × 10²¹ or more at one site in ten.", "The number of sites follows from the structure, which the repeat holds, so it isn't checked."]}], "run_times": {"this_property": ["Our DFT code, r²SCAN single point with electric field gradients (10 atoms, 7×7×7 k-mesh): 14 s on 4 vCPUs (AMD EPYC)."]}}